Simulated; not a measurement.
{"material": "amorphous Ga₁₇Se₅₅Te₂₈", "nominal_atomic_percent": {"Ga": 17.0, "Se": 55.0, "Te": 28.0}, "how_its_cells_were_made": "A learned potential (a NEP) cooled 6 melts of about 100 atoms (starting temperature 1200 K) at 0.7 K/ps, under 0.3 GPa, and another, PET-MAD, annealed them. VASP, in r²SCAN+rVV10 without spin, then relaxed each glass's atoms and volume at 0 K. The melts were cooled under a load, which was chosen to bring six trial glasses near their measured densities. So fast a quench leaves more disorder than a real glass has, and the composition may really crystallise or unmix.", "cell": "Number 4 of 6. One cell's values scatter about the glass's.", "atoms_in_the_cell": {"Ga": 18, "Se": 57, "Te": 29}, "structure": {"method": "A learned potential's quench, last relaxed in r²SCAN+rVV10 by our DFT code.", "cubic_cell_side_angstrom": 14.652, "positions_angstrom": {"Ga": [[10.36, 1.85, 14.56], [5.95, 5.49, 0.62], [12.92, 5.55, 10.35], [10.34, 7.23, 8.05], [11.29, 7.72, 13.09], [11.53, 10.38, 1.46], [13.73, 7.23, 1.45], [3.75, 0.33, 12.66], [1.37, 6.98, 4.51], [4.91, 7.88, 3.62], [13.22, 4.54, 13.73], [9.21, 10.42, 11.17], [13.48, 9.66, 4.26], [12.66, 9.59, 10.0], [9.83, 4.54, 12.07], [3.39, 3.42, 14.04], [2.52, 6.75, 1.21], [11.04, 12.98, 9.9]], "Se": [[2.23, 5.57, 13.73], [6.07, 5.4, 12.89], [6.09, 14.6, 13.11], [2.7, 11.56, 7.88], [14.47, 10.01, 6.44], [12.34, 0.51, 14.43], [14.41, 3.5, 4.96], [11.35, 0.38, 8.69], [0.2, 0.1, 2.93], [12.85, 13.06, 11.55], [7.16, 1.56, 8.73], [7.19, 9.73, 12.35], [13.51, 11.39, 0.52], [8.91, 12.74, 10.89], [9.49, 6.86, 11.85], [0.61, 0.16, 9.27], [8.9, 1.41, 1.74], [4.32, 0.49, 2.5], [4.34, 11.55, 12.23], [4.94, 3.4, 1.18], [8.75, 13.85, 6.33], [11.25, 3.88, 10.24], [2.39, 5.29, 3.15], [3.59, 2.54, 11.83], [11.5, 11.02, 8.34], [12.64, 7.43, 8.77], [2.87, 8.84, 4.5], [14.1, 4.88, 1.24], [0.96, 8.55, 0.76], [5.53, 14.63, 9.44], [3.33, 13.24, 3.45], [4.78, 7.63, 1.19], [11.41, 9.96, 12.1], [13.4, 6.65, 12.48], [0.35, 4.34, 10.11], [8.15, 8.55, 14.22], [6.31, 12.6, 8.66], [8.08, 5.76, 1.68], [9.28, 1.15, 12.49], [10.86, 4.24, 14.26], [11.43, 7.93, 0.87], [2.31, 14.54, 14.6], [2.89, 13.18, 11.29], [7.95, 3.04, 12.06], [8.01, 10.27, 1.12], [6.9, 9.09, 4.21], [11.28, 10.42, 3.84], [2.63, 0.43, 6.14], [5.73, 5.41, 8.96], [13.8, 12.9, 3.97], [9.05, 5.32, 8.7], [13.65, 7.29, 3.9], [0.8, 6.37, 6.8], [9.79, 11.61, 0.34], [1.05, 12.03, 6.17], [4.81, 9.47, 9.34], [4.22, 11.57, 14.54]], "Te": [[12.69, 3.61, 6.86], [12.26, 0.89, 11.86], [10.43, 4.1, 5.37], [1.32, 7.91, 10.38], [13.19, 1.96, 3.3], [6.35, 7.81, 10.44], [1.82, 2.03, 8.03], [0.36, 10.47, 10.59], [0.09, 2.88, 12.24], [2.54, 8.12, 7.83], [0.39, 11.01, 2.49], [3.36, 5.43, 7.9], [9.22, 9.68, 8.54], [5.23, 11.5, 3.32], [9.96, 6.9, 5.39], [6.0, 13.39, 0.67], [1.3, 2.12, 0.48], [7.47, 4.17, 3.53], [10.24, 14.09, 2.68], [5.26, 5.42, 4.76], [13.48, 14.05, 7.61], [6.02, 9.42, 6.71], [10.78, 0.42, 5.19], [6.85, 0.05, 4.97], [6.24, 2.37, 6.55], [4.88, 12.1, 6.43], [4.05, 6.82, 12.2], [3.1, 2.12, 4.32], [7.32, 6.4, 7.03]]}}, "density": {"method": "The volume that VASP's r²SCAN+rVV10 gave after the learned potential's quench.", "known_error": "It was about 4% under the measured density in 32 chalcogenide glasses and films.", "g_per_cm3": 4.99}, "thermal_conductivity": {"method": "Calculated by the harmonic theory of Allen and Feldman, in r²SCAN+rVV10 without spin, by our plane-wave PAW DFT code. That relaxed the cell's atoms again at its volume, to 0.003 eV/Å, and found its force constants by perturbation theory, at 420 eV and Γ. They were interpolated to 4×4×4 wavevectors. The long-ranged forces of the Born charges are left out in this cell, where the filled and empty levels at that k-point, which may be a defect's, lie within 0.5 eV, and the levels there are smeared by 0.05 eV. A mode's diffusivity sums its couplings to the others by the heat flux, and we gave that sum's delta function a Gaussian's standard deviation of 0.32 meV, which is four spacings of the lower half of the modes. The modes have Bose–Einstein statistics, and the structure is frozen at every temperature. Anharmonicity, the long free paths of sound waves, any electrons' heat and a film's interfaces are left out.", "known_error": "It usually reads low, and it failed its check on changes. For about 35 chalcogenide glasses and films at room temperature, it gave a median of about 0.75 of the measured value, and 0.6 to 1.15 for eight in ten. Most bulk selenides read about 0.7, as did Ge₂Sb₂Te₅, the best-measured film, while one laboratory's films and two Te-rich glasses mostly read high. It followed the changes among bulk Ge–Ga–Se glasses, but among like tellurides it did worse than assuming none. Other temperatures are unchecked, and many such glasses soften or crystallise below 600 K.", "cautions": ["Some of these results are doubtful; see the notes after them."], "at_300_k_w_per_m_k": 0.138, "along_x_y_and_z_at_300_k_w_per_m_k": [0.139, 0.135, 0.139], "by_temperature_w_per_m_k": {"100 K": 0.127, "150 K": 0.133, "200 K": 0.136, "250 K": 0.137, "300 K": 0.138, "400 K": 0.138, "500 K": 0.139, "600 K": 0.139}, "notes_on_the_results": {"cautions": ["In this cell, some interpolated modes away from Γ are imaginary, and are left out."]}}, "run_times": ["r²SCAN+rVV10 relaxation, perturbation theory and Allen–Feldman sums in our DFT code (104 atoms): 3,776 s on 16 vCPUs (AMD EPYC)."]}